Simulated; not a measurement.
{"formula": "RbK2OI", "space_group": "P4/mmm", "property": "spin–orbit splittings at the band edges", "method": {"name": "r²SCAN with spin–orbit coupling", "program": "dft", "known_error": "In our tests on 11 semiconductors with no atom heavier than tellurium, r²SCAN's split-off energies were typically 5% under the measured ones (in Carrier and Wei, arXiv:cond-mat/0403409), while its gaps are usually too narrow, and its spin splittings have had only one test against measurement (Sakano et al., arXiv:1205.3005)."}, "notes": ["The bands, and so the gap, were made self-consistent with spin–orbit coupling, with no atom moved.", "The crystal has an inversion, which with time reversal keeps every level twofold, so no band's spins are split.", "The remaining notes are on the crystal's structure and ground state.", "The gap in r²SCAN+rVV10 is typically 20 to 30% too narrow, by our tests."], "structure": {"cell": {"a": 5.269, "c": 5.514}, "sites": [["Rb", "1a", 0, 0, 0], ["K", "2e", 0, 0.5, 0.5], ["O", "1b", 0, 0, 0.5], ["I", "1c", 0.5, 0.5, 0]], "relaxed_in": "r²SCAN+rVV10", "starting_structure": "a calculated one, made by putting other elements into a structure from the Materials Project or the Crystallography Open Database and relaxing it with the learned potential PET-OMat"}, "values": {"r²SCAN_gap_without_the_coupling_eV": 1.3, "r²SCAN_gap_with_the_coupling_eV": 1.31, "valence_top_at": "Γ", "conduction_bottom_at": "Γ", "valence_spin_splitting_meV": 0, "valence_spin_splitting_coefficient_α_eV_Å": 0, "conduction_spin_splitting_meV": 0, "conduction_spin_splitting_coefficient_α_eV_Å": 0}, "ground_state": {"method": "r²SCAN+rVV10", "program": "dft", "energy_above_hull_meV_per_atom": 16, "magnetic_order": "none"}, "notes_on_the_results": {"notes": ["Without the coupling, the valence edge at Γ has three levels within 189 meV. With it, the second pair of levels there lies 180 meV lower than the first, and the third 199 meV lower. The closest fit to one threefold level has a split-off energy of 27 meV. That doesn't count as a value, since unrelated levels can fit so small an energy by chance.", "Without the coupling, the conduction edge isn't a threefold level that lies clear of the other bands, so it gets no split-off energy."]}, "run_times": {"this_property": ["r²SCAN single point, 2 runs (5 atoms): 8 s (54 k-points) and 10 s (250 k-points) on 4 vCPUs (Intel Xeon).", "r²SCAN single point with band energies, 2 runs (5 atoms, 54 k-points): 7 s (bands at 3 k-points) and 10 s (bands at 58 k-points) on 4 vCPUs (Intel Xeon).", "r²SCAN+SOC single point with band energies (5 atoms, 54 k-points, with a search for the band edges over many further k-points): 10 s on 16 vCPUs (Intel Xeon).", "Together these used 5.0 vCPU-minutes."]}}